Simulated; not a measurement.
{"formula": "RuTe2", "space_group": "Pnnm", "property": "surface energy and band edges", "of": {"face": "(1 0 1)", "termination": "Te, with Ru at 0.71 Å beneath it as cut"}, "method": {"name": "r²SCAN on a slab, with HSE06 for the band edges that are marked so", "program": "dft", "known_error": "In our tests on ten faces, ionisation energies were on average 0.4 eV off in HSE06 and 0.8 in r²SCAN, and up to 1.1 and 1.7 too low (MgO), and seven faces' affinities 0.3 and 0.4 eV off on average, and up to 0.9 and 1.2; the surface energy is untested."}, "notes": ["The cut breaks 9.3 Ru–Te (2.65 Å) bonds per nm², for the two new faces together.", "The slab is bare and stoichiometric. A learned potential (PET-OMat) chose its cut and starting positions, from which r²SCAN relaxed it, with its middle held. A reconstruction may have been missed.", "The values leave out spin–orbit coupling."], "caution": "The crystal's structure or ground state is in some doubt; see the notes after the results.", "values": {"surface_energy_J_per_m2": 0.74, "ionisation_energy_eV": 4.68, "electron_affinity_eV": 4.16, "ionisation_energy_hse06_eV": 4.87, "electron_affinity_hse06_eV": 3.79, "gap_at_face_eV": 0.52, "tensile_surface_stress_averaged_over_directions_N_per_m": -0.2, "outer_atoms_move_out_from_slab_middle_A": {"Te": -0.09}}, "structure": {"cell": {"a": 5.334, "b": 6.441, "c": 4.039}, "sites": [["Ru", "2a", 0, 0, 0], ["Te", "4g", 0.2196, 0.3671, 0]], "relaxed_in": "r²SCAN", "starting_structure": "a measured one from the Crystallography Open Database", "slab": {"atoms": 42, "thickness_A": 22.5, "surface_cell": {"a": 6.44, "b": 6.69, "gamma": 90.0}}}, "ground_state": {"method": "r²SCAN", "program": "dft", "energy_above_hull_meV_per_atom": 0, "magnetic_order": "none"}, "notes_on_the_results": {"notes": ["The band edges in HSE06 rest on its gap for the crystal, of 1.08 eV. In our tests on eight semiconductors of Ru or Ir, HSE06's gaps were 0.3 eV wider than measured on average, and r²SCAN's were the nearer in six.", "The remaining notes are on the crystal's structure and ground state.", "Without spin–orbit coupling, a narrow gap in r²SCAN of a compound of Sb, Te, Hg or Tl can be too wide as well as too narrow."]}, "run_times": {"this_property": ["The learned potential PET-OMat, first guess at the structure, which DFT may not use (6 atoms): 9 s on 4 vCPUs (AMD EPYC).", "The learned potential PET-OMat, screening and relaxations of candidate slabs, 3 runs (at most 128 atoms): from 25 s (1 face) to 2.4 min (14 faces) on 16 vCPUs (AMD EPYC), summing to 3.5 min.", "r²SCAN relaxation in a fixed cell, 3 runs (cell with vacuum): from 53 s (24 atoms, 18 k-points, 7 steps) to 93 s (24 atoms, 45 k-points, 5 steps) on 4 vCPUs, summing to 3.6 min.", "r²SCAN relaxation in a fixed cell, 5 runs (cell with vacuum): from 14 s (12 atoms, 30 k-points, 5 steps) to 67 s (36 atoms, 45 k-points, 4 steps) on 16 vCPUs, summing to 3.1 min.", "r²SCAN single point, 8 runs: from 10 s (6 atoms, 275 k-points) to 95 s (30 atoms, 25 k-points, cell with vacuum) on 4 vCPUs, summing to 5.9 min.", "r²SCAN single point, 4 runs (cell with vacuum): from 26 s (12 atoms, 154 k-points) to 80 s (36 atoms, 98 k-points) on 16 vCPUs (AMD EPYC), summing to 3.0 min.", "r²SCAN single point with band energies, 2 runs (cell with vacuum): 47 s (42 atoms, 25 k-points, bands at 16 k-points) and 71 s (18 atoms, 154 k-points, bands at 33 k-points) on 16 vCPUs (AMD EPYC).", "r²SCAN single point with band energies, 2 runs (6 atoms, bands at 1 k-point): 10 s (128 k-points) and 10 s (180 k-points) on 4 vCPUs (AMD EPYC).", "HSE06 single point with band energies (6 atoms, 128 k-points, bands at 5 k-points): 19 s on 16 vCPUs (AMD EPYC).", "HSE06 single point, 3 runs (cell with vacuum): from 3.3 min (12 atoms, 20 k-points) to 36 min (24 atoms, 15 k-points) on 16 vCPUs (AMD EPYC), summing to 56 min.", "Together these used 19 vCPU-hours.", "These runs were for 3 cuts of its faces together."]}}